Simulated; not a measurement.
{"formula": "AlSbO4", "space_group": "Pnc2", "property": "Bader charges", "method": {"name": "r²SCAN, with Bader's analysis of the density", "program": "our DFT code", "known_error": "In our tests on over 100 crystals, our DFT code's and VASP's mean charges of an element differed by 0.01 e in the median, and by about 0.3 e at most, in perchlorates, where our DFT code's match a calculation with all the electrons."}, "notes": ["Sites are numbered by element in the order of the structure's list, and are given only where an element's atoms differ by 0.05 e or more.", "A Bader charge is not an oxidation state: in a salt it's usually smaller, and in an alloy it also counts how the atoms share the space.", "Our own script averages the atoms' charges, and gives any maximum of the density on a bond between two like atoms of a non-metal or metalloid to those atoms.", "The values leave out spin–orbit coupling.", "The remaining notes are on the crystal's structure and ground state.", "The gap in r²SCAN is typically 20 to 30% too narrow, by our tests."], "structure": {"cell": {"a": 4.881, "b": 4.489, "c": 5.518}, "sites": [["Al", "2a", 0, 0, 0], ["Sb", "2b", 0.5, 0, 0.3214], ["O", "4c", 0.1667, 0.2341, 0.2735], ["O", "4c", 0.3201, 0.7258, 0.5472]], "relaxed_in": "r²SCAN", "starting_structure": "a calculated one from the Alexandria database"}, "values": {"mean_charges_e": {"Al": 2.6, "Sb": 3.13, "O": -1.43}, "charges_of_unlike_sites_e": {"O1": -1.47, "O2": -1.4}, "mean_basin_volumes_Å3": {"Al": 3.3, "Sb": 8.7, "O": 12.1}}, "ground_state": {"method": "r²SCAN", "program": "our DFT code", "energy_above_hull_meV_per_atom": 34, "magnetic_order": "none"}, "notes_on_the_results": {"notes": ["The remaining notes are on the crystal's structure and ground state.", "The crystal lies 34 meV per atom above another structure of this formula, one from OQMD in space group I4_1md."]}, "run_times": {"this_property": ["Our DFT code, r²SCAN single point with Bader charges (12 atoms, 300 k-points): 22 s on 4 vCPUs (AMD EPYC)."]}}